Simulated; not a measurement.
{"formula": "Sr0.5Ca0.5Ta2O6", "space_group": "Pnma", "property": "random alloy", "of": {"alloy": "Sr1-xCaxTa2O6", "x": 0.5}, "method": {"name": "r²SCAN on a special quasirandom cell of 108 atoms, at 0 K and without the entropy of mixing; the gap is HSE06's without spin–orbit coupling, self-consistent on one k-point, plus what a dense mesh adds in the end members, and with degenerate band edges averaged", "program": "The DFT code, and icet 4.0 for the arrangement", "known_error": "In our tests on 35 oxides of early transition metals to which it gave over 4 eV, HSE06's gap was always wider than the measured one, mostly an edge of absorption, by 1.0 eV on average; in 15 alloys, mostly of tetrahedral semiconductors, its bowing was 0.2 eV off on average."}, "notes": ["A point with no name holds a band edge of an end member, and in the alloy may lie on a valley's slope.", "The gap with spin–orbit coupling is HSE06's, less the 0.03 eV that the coupling takes from the end members' gaps in r²SCAN, in proportion.", "In our tests two codes' mixing energies differed by up to 1.3 meV per atom, which here would be 0.05 eV in the interaction parameter.", "The cell has only 12 shared sites, so it is a rough stand-in for a random alloy.", "The distances are means over each shared site's 8 nearest atoms.", "The formation energy is relative to fcc Ca, fcc Sr (ferromagnetic in r²SCAN, unlike the real metal; the moments lower that metal by about 8 meV per Sr atom), bcc Ta and O₂ molecules.", "Coordinates of k are in the reciprocal axes of the conventional cell."], "caution": "Some of these results are doubtful; see the notes after them.", "values": {"band_gap_eV": 5.01, "band_gap_with_spin_orbit_eV": 4.98, "gap_type": null, "valence_top_at": "Γ", "conduction_bottom_at": "Γ", "gaps_to_the_conduction_edge_at_other_points_eV": {"near k = (0, 0.25, 0)": 5.26}, "bowing_at_this_x_eV": -0.01, "end_members_gaps_in_this_structure_eV": {"SrTa2O6": 4.86, "CaTa2O6": 5.15}, "mixing_energy_meV_per_atom": 4.8, "interaction_parameter_eV_per_shared_site": 0.173, "formation_energy_eV_per_atom": -3.288, "density_g_per_cm3": 7.52, "volume_Å3_per_atom": 12.81, "volume_above_vegards_law_percent": 0.1, "mean_nearest_neighbour_distances_Å": {"Sr–O": 2.57, "Ca–O": 2.51}}, "structure": {"cell": {"a": 11.076, "b": 7.573, "c": 5.496}, "sites": [[{"Sr": 0.5, "Ca": 0.5}, "4c", 0.0405, 0.25, 0.0403], ["Ta", "8d", 0.1419, 0.505, 0.5364], ["O", "4c", 0.1455, 0.25, 0.4588], ["O", "4c", 0.374, 0.25, 0.1501], ["O", "8d", 0.0241, 0.5366, 0.2765], ["O", "8d", 0.2131, 0.0551, 0.8639]], "relaxed_in": "r²SCAN", "starting_structure": "one between the relaxed SrTa2O6 and CaTa2O6, both begun in the structure of SrTa2O6, which is a measured one from the Crystallography Open Database"}, "ground_state": {"method": "r²SCAN", "program": "dft", "energy_above_hull_meV_per_atom": 5}, "notes_on_the_results": {"notes": ["The direct and indirect gaps are too close to tell which is the smaller.", "The structure is the supercell's average, in SrTa2O6's symmetry, and the atoms lie up to 0.08 Å from its sites. A learned potential took the relaxation's first steps, and DFT finished it."]}, "run_times": {"this_property": ["The learned potential PET-MAD, first guess at the structure, which DFT may not use, 2 runs (36 atoms): 10 to 13 s each on 4 vCPUs (AMD EPYC).", "r²SCAN single point, 2 runs (36 atoms): 14 s (24 k-points, spin-polarised) and 14 s (90 k-points) on 16 vCPUs (AMD EPYC).", "r²SCAN single point (36 atoms, 18 k-points): 17 s on 4 vCPUs (AMD EPYC).", "r²SCAN relaxation (36 atoms, 24 k-points, 6 steps): 14 s on 16 vCPUs (AMD EPYC).", "r²SCAN single point with band energies (36 atoms, 24 k-points, bands at 58 k-points): 22 s on 16 vCPUs (AMD EPYC).", "r²SCAN single point with band energies (36 atoms, 24 k-points, bands at 4 k-points): 21 s on 4 vCPUs (AMD EPYC).", "r²SCAN+SOC single point with band energies (36 atoms, 18 k-points, bands at 12 k-points): 21 s on 16 vCPUs (AMD EPYC).", "r²SCAN single point, 3 runs (36 atoms, 24 k-points): from 27 s to 38 s (spin-polarised) on 4 vCPUs (AMD EPYC), summing to 94 s.", "r²SCAN single point, 2 runs (36 atoms): 12 s (24 k-points, spin-polarised) and 13 s (96 k-points) on 16 vCPUs.", "r²SCAN relaxation, 3 runs: from 13 s (36 atoms, 18 k-points, 6 steps) to 58 s (108 atoms, 2×2×2 k-mesh, 5 steps) on 16 vCPUs (AMD EPYC), summing to 85 s.", "r²SCAN single point with band energies, 3 runs: from 13 s (36 atoms, 24 k-points, bands at 11 k-points) to 21 s (36 atoms, 24 k-points, bands at 57 k-points) on 16 vCPUs, summing to 53 s.", "r²SCAN single point with band energies, 2 runs (36 atoms, 3 k-points, bands at 2 k-points): 12 to 13 s each on 4 vCPUs (AMD EPYC).", "The learned potential PET-MAD, relaxations of the shaken end members, with the choice of their supercell (108 atoms): 70 s on 4 vCPUs (AMD EPYC).", "HSE06 single point with band energies, 4 runs (36 atoms, bands at 2 k-points): from 30 s (18 k-points) to 43 s (3 k-points) on 16 vCPUs, summing to 2.3 min.", "icet and the learned potential PET-MAD, search for a special quasirandom structure, and its relaxation to start DFT from (108 atoms): 59 s on 4 vCPUs (AMD EPYC).", "r²SCAN+SOC single point with band energies, 2 runs (36 atoms, 3 k-points, bands at 2 k-points): 10 to 13 s each on 16 vCPUs (AMD EPYC).", "HSE06 single point with unfolded bands (108 atoms, 1 k-point, bands at 2 k-points): 18 min on 16 vCPUs (AMD EPYC).", "Together these used 6.9 vCPU-hours.", "Of these, the runs added for a random alloy's supercell (methods run: a learned potential, r²SCAN, HSE06, r²SCAN+SOC) used 6.8 vCPU-hours.", "A calculation may also rest on runs that weren't added for it.", "Its runs, timed or not, include those on its pure end members."]}}